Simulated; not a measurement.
{"material": "amorphous SiO₂/largely crystalline HfO₂ with an oxide layer of 75% Sn and 25% Ge", "family": "dipole layers between amorphous silica and largely crystalline hafnia", "design": {"dopant": "Sn", "codopant": "Ge", "share": 25}, "added_cations_1e14_per_cm2": {"Ge": 1.81, "Sn": 5.44}, "method": "Learned potentials made this structure. NEP89 quenched the two films, and PET-MAD relaxed them, and then, with every mass set to 25 u, melted the middle of the stack at 5000 K, held it at 3200 K for 4.5 ps, cooled it to 1400 K in 9 ps and then to 100 K, and relaxed it. r²SCAN at 500 eV (PAW, Γ point, dipole correction) then relaxed it for up to 12 steps, towards 0.12 eV/Å. Atoms tagged 0 stayed where the potentials put them, and those tagged 2 moved as one body. The undoped stacks' and crystalline oxides' values were calculated beforehand in the DFT code, with the same PAW files. A threshold shift is the vacuum step of a blank, which is the same stack with a layer of HfO₂, less this stack's.", "check_against_measurements": "This method missed its check: for six elements, differences between mean shifts were 0.32 V off, where 0.25 was allowed and predicting no change gives 0.44. That supports a large change's direction, and not its size. The other quantities are unchecked. No measured shift was compared for Ge. No measured shift was compared for Sn.", "limits": "There is no silicon channel, gate metal or fixed charge, and the layer was put at the interface by hand. The potentials have no explicit long-range electrostatics. PET-MAD's energies favour large dipoles more than r²SCAN's do, so it probably exaggerates differences between layers. The slab's free faces can set its gap. The melt's height is fixed by an assumed volume for each oxide, which the added thickness mostly repeats.", "note": "This is one small glass. Its step scatters from glass to glass by 0.6 to 1.2 V, depending on the layer, so only the mean of many is a prediction. A state's shares are as the DFT code divides it among the atoms, and another division would give other shares.", "zero_of_the_shifts": "The blank only adds HfO₂ to HfO₂, which should shift nothing, yet its vacuum step lies 0.26 ± 0.05 V from that of the stack with no layer, for an unknown cause. So the zero of these shifts is unsure by about that much, and those from the blank were mostly more negative than the measured ones.", "threshold_shift_of_all_cells_V": {"mean": 0.03, "standard_error": 0.074, "cells": 123, "mean_from_the_stack_with_no_layer": 0.295}, "left_out_of_the_mean_because": "the gap was under 0.2 eV", "r2SCAN": {"vacuum_step_hafnia_less_silica_eV": -1.358, "slab_gap_eV": 0.023, "highest_filled_state_shares": {"O": 0.72, "Si": 0.02, "Hf": 0.01, "Sn": 0.25, "Ge": 0.0}, "lowest_empty_state_shares": {"O": 0.92, "Si": 0.0, "Hf": 0.02, "Sn": 0.06, "Ge": 0.01}, "threshold_shift_V": -0.23, "largest_force_left_eV_per_angstrom": 0.108, "dopants": {"Ge": {"effective_coordination_number": 4.83, "oxygen_bond_angstrom": 1.822, "share_of_its_oxygens_on_Si": 0.1, "share_of_its_oxygens_on_Hf": 0.7}, "Sn": {"effective_coordination_number": 4.34, "oxygen_bond_angstrom": 2.012, "share_of_its_oxygens_on_Si": 0.22, "share_of_its_oxygens_on_Hf": 0.61}}, "Si_O_Si_bridges": 45, "oxygens_on_one_Si": 6, "O_O_bonds": 0}, "structure_from_the_learned_potentials": {"cell_angstrom": [10.5, 10.5, 29.0], "elements": "O Si O O Si O O O O O O O Si Si O O Si Si O O Si O O O O O O Si Si O Si Si O Si Si Si O Si O O O Si Si O O O O O Si Si O O Si Si O O O O O O Si O O O O Si O O O O Si O O O O Hf O O Hf O O O O O O O Hf O O O O O O Hf O O O O Hf O O O Hf Hf O O Hf Hf O O O O O O O O Hf O Hf O Hf Hf O Hf O Hf O Hf O Hf Hf O Hf O O Hf O Hf Hf O O Hf O Hf Sn O O O O O O O Ge O Sn O O Sn O Ge O O Sn Sn O Sn O O", "tags": "111010100010011100000100100111111011000101011111000100100001010010110010122222112211112221212122112212111122211111121222122221212111212122211211111111111111111111111111", "positions_angstrom": [[1.686, 6.142, 11.908], [1.91, 7.69, 11.609], [10.398, 1.779, 10.324], [10.174, 3.996, 5.063], [7.286, 2.613, 13.252], [6.128, 1.006, 5.541], [4.941, 1.948, 9.331], [4.032, 7.667, 8.164], [0.287, 7.834, 7.379], [8.171, 8.088, 7.728], [7.427, 1.654, 14.533], [9.475, 1.37, 5.454], [5.433, 10.312, 6.435], [3.87, 3.256, 9.189], [9.842, 8.625, 9.697], [4.641, 10.382, 12.832], [9.619, 8.668, 8.128], [2.504, 10.096, 6.696], [2.319, 4.42, 5.441], [2.261, 8.677, 5.894], [0.765, 8.012, 5.834], [6.974, 7.004, 9.832], [1.303, 0.606, 6.324], [10.314, 9.224, 5.223], [8.499, 7.964, 11.821], [5.412, 8.695, 6.117], [7.575, 3.194, 5.365], [0.93, 4.923, 12.661], [4.509, 9.072, 11.906], [4.348, 4.309, 10.312], [7.101, 7.269, 11.432], [8.958, 1.326, 10.906], [10.414, 4.191, 9.581], [4.936, 7.294, 6.86], [8.396, 5.432, 13.375], [0.896, 3.072, 10.263], [6.409, 2.52, 7.667], [6.594, 1.3, 8.728], [6.242, 6.45, 7.307], [2.306, 2.737, 9.525], [8.523, 5.543, 8.286], [9.69, 8.892, 11.284], [10.264, 0.127, 6.108], [7.844, 1.17, 9.674], [1.188, 3.598, 11.754], [3.22, 8.208, 12.4], [7.228, 5.86, 12.247], [5.844, 8.128, 11.964], [9.132, 2.937, 5.771], [0.816, 5.0, 5.695], [6.099, 10.469, 7.918], [2.186, 7.859, 10.016], [6.217, 2.586, 6.042], [9.75, 4.507, 8.16], [6.668, 9.594, 17.831], [9.269, 3.171, 7.375], [0.504, 5.069, 7.293], [4.152, 6.164, 5.983], [0.719, 6.55, 5.131], [4.278, 9.373, 10.3], [3.755, 4.588, 6.214], [10.223, 2.226, 14.953], [2.544, 9.824, 8.289], [3.454, 4.271, 7.778], [0.588, 8.555, 11.995], [7.463, 6.754, 8.3], [5.79, 2.786, 12.675], [8.286, 2.272, 11.989], [3.888, 0.28, 6.294], [4.923, 3.544, 5.715], [3.291, 8.693, 9.193], [9.679, 10.195, 7.57], [1.472, 0.547, 19.795], [2.744, 2.441, 21.917], [0.018, 2.432, 22.112], [4.148, 7.682, 22.407], [2.776, 0.684, 23.868], [8.028, 0.684, 23.869], [10.332, 4.173, 18.361], [4.591, 8.169, 16.098], [0.012, 5.929, 22.116], [8.022, 4.183, 23.883], [9.223, 9.327, 18.529], [3.626, 4.281, 20.208], [9.139, 7.576, 20.341], [4.308, 2.37, 18.295], [9.395, 4.179, 22.408], [2.772, 4.181, 23.878], [0.338, 0.678, 23.927], [1.649, 4.623, 14.046], [2.736, 5.927, 21.92], [9.073, 0.242, 16.388], [7.986, 5.927, 21.922], [7.434, 5.923, 19.839], [7.995, 2.443, 21.922], [0.019, 9.427, 22.108], [3.331, 7.039, 18.03], [1.382, 3.727, 16.699], [1.486, 2.432, 23.5], [8.025, 7.68, 23.873], [3.995, 7.738, 20.35], [5.584, 7.687, 23.937], [5.318, 7.802, 17.892], [0.081, 0.481, 18.388], [1.354, 1.078, 17.015], [9.204, 4.073, 20.197], [4.148, 4.183, 22.407], [6.737, 2.435, 23.504], [5.265, 9.432, 22.116], [1.429, 7.736, 20.158], [9.168, 0.7, 20.26], [1.023, 5.78, 18.617], [6.655, 7.841, 19.76], [5.712, 5.912, 18.585], [9.642, 7.456, 16.702], [0.334, 7.68, 23.932], [5.573, 4.094, 17.682], [5.588, 0.683, 23.93], [9.4, 7.678, 22.404], [5.581, 4.183, 23.936], [7.693, 9.54, 19.862], [4.154, 0.685, 22.404], [2.773, 7.68, 23.875], [6.732, 5.932, 23.508], [5.269, 2.436, 22.114], [7.916, 2.382, 19.671], [5.262, 5.935, 22.121], [2.696, 9.41, 19.776], [2.743, 9.43, 21.919], [2.773, 6.18, 19.751], [10.409, 7.518, 18.756], [6.669, 3.969, 19.635], [1.485, 9.428, 23.5], [2.688, 2.139, 14.644], [7.995, 9.43, 21.92], [2.89, 2.354, 19.796], [0.331, 4.179, 23.934], [9.405, 0.679, 22.402], [6.735, 9.432, 23.502], [3.9, 0.611, 20.374], [4.137, 4.628, 16.421], [1.481, 5.927, 23.504], [4.027, 9.642, 18.199], [2.69, 8.511, 16.477], [4.723, 4.488, 12.295], [6.922, 2.277, 17.545], [6.594, 0.769, 19.719], [9.326, 4.329, 16.504], [1.818, 6.967, 15.667], [6.907, 4.766, 16.445], [7.878, 4.0, 13.849], [5.176, 0.764, 15.914], [8.302, 5.917, 16.404], [9.392, 2.234, 18.113], [3.848, 0.516, 14.549], [8.801, 5.891, 18.38], [9.199, 10.386, 11.559], [8.53, 2.288, 16.078], [8.426, 6.392, 14.647], [1.282, 2.216, 15.695], [2.438, 9.776, 15.016], [1.181, 3.087, 19.28], [2.407, 5.153, 15.783], [8.301, 8.983, 16.648], [7.108, 7.374, 16.715], [5.408, 0.731, 17.882], [1.253, 9.077, 18.034], [9.854, 5.307, 12.684]]}, "structure_after_r2SCAN": {"cell_angstrom": [10.5, 10.5, 29.0], "elements": "O Si O O Si O O O O O O O Si Si O O Si Si O O Si O O O O O O Si Si O Si Si O Si Si Si O Si O O O Si Si O O O O O Si Si O O Si Si O O O O O O Si O O O O Si O O O O Si O O O O Hf O O Hf O O O O O O O Hf O O O O O O Hf O O O O Hf O O O Hf Hf O O Hf Hf O O O O O O O O Hf O Hf O Hf Hf O Hf O Hf O Hf O Hf Hf O Hf O O Hf O Hf Hf O O Hf O Hf Sn O O O O O O O Ge O Sn O O Sn O Ge O O Sn Sn O Sn O O", "tags": "111010100010011100000100100111111011000101011111000100100001010010110010122222112211112221212122112212111122211111121222122221212111212122211211111111111111111111111111", "positions_angstrom": [[1.542, 5.98, 11.733], [1.847, 7.531, 11.52], [10.406, 1.665, 10.206], [10.174, 3.996, 5.063], [7.223, 2.436, 13.081], [6.128, 1.006, 5.541], [4.937, 1.958, 9.334], [4.032, 7.667, 8.164], [0.287, 7.834, 7.379], [8.171, 8.088, 7.728], [7.197, 1.415, 14.322], [9.475, 1.37, 5.454], [5.433, 10.312, 6.435], [3.834, 3.239, 9.14], [9.825, 8.571, 9.701], [4.515, 10.181, 12.814], [9.619, 8.668, 8.128], [2.504, 10.096, 6.696], [2.319, 4.42, 5.441], [2.261, 8.677, 5.894], [0.765, 8.012, 5.834], [6.953, 6.996, 9.82], [1.303, 0.606, 6.324], [10.314, 9.224, 5.223], [8.483, 7.885, 11.841], [5.412, 8.695, 6.117], [7.575, 3.194, 5.365], [0.943, 4.756, 12.606], [4.459, 8.87, 11.878], [4.306, 4.31, 10.277], [7.101, 7.177, 11.416], [8.992, 1.223, 10.834], [10.399, 4.137, 9.581], [4.936, 7.294, 6.86], [8.329, 5.215, 13.306], [0.874, 2.978, 10.197], [6.409, 2.52, 7.667], [6.594, 1.3, 8.728], [6.242, 6.45, 7.307], [2.295, 2.696, 9.467], [8.523, 5.543, 8.286], [9.679, 8.805, 11.285], [10.264, 0.127, 6.108], [7.849, 1.091, 9.645], [1.148, 3.412, 11.724], [3.198, 7.933, 12.321], [7.255, 5.706, 12.122], [5.824, 7.979, 11.987], [9.132, 2.937, 5.771], [0.816, 5.0, 5.695], [6.099, 10.469, 7.918], [2.117, 7.8, 9.946], [6.217, 2.586, 6.042], [9.75, 4.507, 8.16], [6.457, 9.175, 17.731], [9.269, 3.171, 7.375], [0.504, 5.069, 7.293], [4.152, 6.164, 5.983], [0.719, 6.55, 5.131], [4.241, 9.263, 10.307], [3.755, 4.588, 6.214], [10.002, 1.909, 14.836], [2.544, 9.824, 8.289], [3.454, 4.271, 7.778], [0.576, 8.434, 11.99], [7.463, 6.754, 8.3], [5.77, 2.63, 12.381], [8.335, 2.192, 11.914], [3.888, 0.28, 6.294], [4.923, 3.544, 5.715], [3.246, 8.654, 9.17], [9.679, 10.195, 7.57], [1.304, 0.147, 19.711], [2.582, 2.016, 21.78], [-0.143, 2.008, 21.974], [3.987, 7.258, 22.27], [2.615, 0.259, 23.731], [7.866, 0.26, 23.731], [10.128, 3.756, 18.243], [4.363, 7.604, 16.007], [-0.15, 5.504, 21.979], [7.86, 3.759, 23.746], [9.039, 8.964, 18.368], [3.437, 3.852, 20.028], [8.961, 7.171, 20.179], [4.124, 1.947, 18.19], [9.233, 3.755, 22.27], [2.61, 3.756, 23.74], [0.176, 0.253, 23.79], [1.887, 4.51, 13.881], [2.574, 5.502, 21.783], [8.828, -0.169, 16.15], [7.824, 5.502, 21.784], [7.282, 5.505, 19.735], [7.833, 2.018, 21.784], [-0.143, 9.003, 21.971], [3.136, 6.502, 17.854], [1.092, 3.51, 16.474], [1.324, 2.007, 23.362], [7.863, 7.256, 23.735], [3.831, 7.303, 20.148], [5.422, 7.262, 23.8], [5.111, 7.338, 17.866], [-0.072, 0.121, 18.311], [1.146, 0.773, 16.894], [9.04, 3.664, 20.049], [3.986, 3.759, 22.27], [6.575, 2.01, 23.367], [5.103, 9.007, 21.978], [1.256, 7.332, 20.024], [9.015, 0.289, 20.117], [0.807, 5.351, 18.556], [6.497, 7.414, 19.626], [5.54, 5.456, 18.499], [9.445, 7.094, 16.602], [0.172, 7.256, 23.795], [5.394, 3.606, 17.675], [5.426, 0.259, 23.792], [9.238, 7.254, 22.267], [5.419, 3.759, 23.799], [7.536, 9.114, 19.742], [3.992, 0.261, 22.266], [2.611, 7.256, 23.737], [6.57, 5.508, 23.37], [5.108, 2.011, 21.977], [7.753, 1.95, 19.586], [5.1, 5.51, 21.984], [2.514, 8.999, 19.683], [2.581, 9.006, 21.782], [2.568, 5.738, 19.638], [10.25, 7.133, 18.631], [6.503, 3.532, 19.541], [1.323, 9.003, 23.362], [2.478, 1.82, 14.546], [7.833, 9.006, 21.783], [2.686, 1.924, 19.686], [0.169, 3.754, 23.796], [9.243, 0.255, 22.265], [6.573, 9.008, 23.364], [3.749, 0.188, 20.2], [4.028, 4.138, 16.311], [1.319, 5.503, 23.366], [3.808, 9.172, 18.057], [2.495, 8.169, 16.39], [4.737, 4.333, 12.205], [6.697, 1.865, 17.404], [6.44, 0.353, 19.599], [9.009, 3.899, 16.344], [1.5, 6.628, 15.694], [6.808, 4.356, 16.392], [7.707, 3.817, 13.749], [4.985, 0.278, 15.855], [8.129, 5.64, 16.322], [9.164, 1.825, 17.958], [3.64, 0.215, 14.487], [8.615, 5.474, 18.224], [9.22, 10.312, 11.554], [8.289, 1.806, 15.937], [8.206, 6.154, 14.593], [1.062, 1.91, 15.58], [2.284, 9.404, 14.911], [0.976, 2.613, 19.069], [2.348, 4.909, 15.756], [8.074, 8.604, 16.524], [6.894, 6.984, 16.663], [5.203, 0.29, 17.824], [1.071, 8.72, 17.929], [9.862, 5.072, 12.817]]}, "run_times": ["melt and quench of 2 cells with the learned potential PET-MAD, 64 runs (168 atoms): 3,478 to 8,667 s each on 4 vCPUs (AMD EPYC).", "r²SCAN relaxation, 128 runs (168 atoms): 98 to 833 s each on 16 vCPUs (AMD EPYC, Intel Xeon).", "HSE06 single point, 4 runs (168 atoms): 520 to 907 s each on 16 vCPUs (AMD EPYC, Intel Xeon)."]}